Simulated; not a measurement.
{"material": "amorphous Ge₃₄Te₄₅Se₂₁", "nominal_atomic_percent": {"Ge": 34.0, "Se": 21.0, "Te": 45.0}, "how_its_cells_were_made": "A learned potential (a NEP) cooled 6 melts of about 100 atoms (starting temperature 1200 K) at 0.7 K/ps, under 0.3 GPa, and another, PET-MAD, annealed them. VASP, in r²SCAN+rVV10 without spin, then relaxed each glass's atoms and volume at 0 K. The melts were cooled under a load, which was chosen to bring six trial glasses near their measured densities. So fast a quench leaves more disorder than a real glass has, and the composition may really crystallise or unmix.", "cell": "Number 5 of 6. One cell's values scatter about the glass's.", "atoms_in_the_cell": {"Ge": 34, "Se": 21, "Te": 45}, "structure": {"method": "A learned potential's quench, last relaxed in r²SCAN+rVV10 by our DFT code.", "cubic_cell_side_angstrom": 14.732, "positions_angstrom": {"Ge": [[9.35, 14.64, 11.14], [0.73, 13.17, 7.64], [9.24, 7.44, 7.6], [9.31, 0.46, 0.38], [13.74, 9.42, 11.61], [3.87, 3.5, 6.13], [3.42, 3.26, 1.62], [3.76, 13.31, 9.9], [1.63, 1.8, 10.78], [12.41, 5.78, 12.7], [4.92, 10.86, 2.27], [12.01, 1.65, 4.31], [1.53, 0.53, 4.33], [5.33, 6.78, 7.37], [6.61, 3.62, 0.72], [2.94, 7.72, 14.68], [6.38, 13.41, 9.46], [7.47, 3.97, 6.72], [12.47, 8.35, 8.55], [0.33, 12.95, 12.11], [13.77, 5.25, 10.67], [8.53, 10.38, 1.32], [0.46, 4.13, 14.32], [10.65, 4.42, 9.28], [6.4, 8.74, 9.11], [3.61, 12.41, 5.55], [13.9, 4.71, 2.98], [9.27, 3.53, 12.64], [11.42, 12.57, 1.13], [3.4, 9.37, 10.99], [10.14, 12.91, 3.2], [9.72, 10.9, 9.66], [6.26, 7.51, 1.71], [0.41, 10.52, 14.59]], "Se": [[2.52, 2.78, 3.9], [13.05, 3.68, 9.08], [10.0, 5.81, 12.59], [13.42, 2.4, 2.46], [13.26, 11.67, 13.04], [11.65, 0.01, 0.18], [12.83, 3.96, 14.19], [13.08, 7.86, 13.56], [5.32, 7.96, 14.32], [5.08, 7.72, 10.89], [6.49, 11.38, 0.53], [8.99, 10.88, 3.62], [6.14, 4.92, 13.52], [1.96, 10.7, 5.26], [0.94, 12.07, 9.95], [1.84, 8.5, 12.55], [10.29, 10.96, 14.57], [11.35, 6.33, 7.57], [8.16, 7.1, 9.65], [7.68, 0.78, 9.71], [14.44, 7.3, 9.69]], "Te": [[2.01, 2.81, 8.45], [9.72, 2.63, 7.28], [11.0, 13.16, 9.69], [7.97, 13.93, 13.27], [14.47, 5.26, 5.49], [7.44, 11.25, 10.85], [13.69, 11.63, 2.03], [14.48, 7.88, 4.6], [11.57, 5.87, 2.45], [8.36, 14.73, 2.74], [10.94, 1.95, 11.49], [11.05, 8.98, 10.85], [3.79, 0.62, 11.7], [6.12, 5.14, 2.83], [0.25, 14.14, 1.2], [2.92, 14.67, 6.77], [14.21, 0.65, 11.84], [1.04, 5.93, 1.43], [14.26, 1.87, 5.85], [6.16, 2.48, 5.06], [1.38, 4.43, 11.79], [2.52, 6.86, 7.71], [10.65, 3.92, 4.86], [9.39, 10.05, 7.13], [11.82, 8.24, 3.95], [12.27, 10.91, 6.36], [5.46, 11.09, 6.82], [1.71, 1.87, 0.06], [8.72, 7.83, 0.95], [9.29, 3.13, 0.56], [4.28, 11.62, 12.02], [5.37, 1.4, 0.99], [6.84, 2.99, 11.95], [14.61, 12.26, 5.17], [13.67, 0.33, 8.09], [8.0, 6.38, 5.56], [5.9, 9.04, 3.86], [5.58, 4.36, 8.49], [2.58, 9.69, 1.79], [2.08, 12.75, 14.18], [11.6, 13.6, 5.28], [3.78, 6.14, 5.2], [2.36, 9.63, 8.58], [7.21, 13.19, 6.96], [4.53, 13.22, 3.27]]}}, "density": {"method": "The volume that VASP's r²SCAN+rVV10 gave after the learned potential's quench.", "known_error": "It was about 4% under the measured density in 32 chalcogenide glasses and films.", "g_per_cm3": 5.13}, "thermal_conductivity": {"method": "Calculated by the harmonic theory of Allen and Feldman, in r²SCAN+rVV10 without spin, by our plane-wave PAW DFT code. That relaxed the cell's atoms again at its volume, to 0.003 eV/Å, and found its force constants by perturbation theory, at 300 eV and Γ. They were interpolated to 4×4×4 wavevectors. The long-ranged forces of the Born charges are left out in this cell, and the levels there are smeared by 0.05 eV. A mode's diffusivity sums its couplings to the others by the heat flux, and we gave that sum's delta function a Gaussian's standard deviation of 0.31 meV, which is four spacings of the lower half of the modes. The modes have Bose–Einstein statistics, and the structure is frozen at every temperature. Anharmonicity, the long free paths of sound waves, any electrons' heat and a film's interfaces are left out.", "known_error": "It usually reads low, and it failed its check on changes. For about 35 chalcogenide glasses and films at room temperature, it gave a median of about 0.75 of the measured value, and 0.6 to 1.15 for eight in ten. Most bulk selenides read about 0.7, as did Ge₂Sb₂Te₅, the best-measured film, while one laboratory's films and two Te-rich glasses mostly read high. It followed the changes among bulk Ge–Ga–Se glasses, but among like tellurides it did worse than assuming none. Other temperatures are unchecked, and many such glasses soften or crystallise below 600 K.", "at_300_k_w_per_m_k": 0.151, "along_x_y_and_z_at_300_k_w_per_m_k": [0.166, 0.151, 0.138], "by_temperature_w_per_m_k": {"100 K": 0.141, "150 K": 0.147, "200 K": 0.15, "250 K": 0.151, "300 K": 0.151, "400 K": 0.152, "500 K": 0.152, "600 K": 0.153}, "notes_on_the_results": {"cautions": ["Its response to a field was very uneven, or off by over 10% by the program's estimate, so it was run again without the field."]}}, "run_times": ["r²SCAN+rVV10 relaxation, perturbation theory with a field and Allen–Feldman sums in our DFT code (100 atoms): 1,200 s on 16 vCPUs (AMD EPYC).", "r²SCAN+rVV10 relaxation, perturbation theory and Allen–Feldman sums in our DFT code (100 atoms): 969 s on 16 vCPUs (AMD EPYC)."]}